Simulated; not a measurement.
{"formula": "ScHf2Mn9", "space_group": "P1", "property": "magnetic moments under pressure", "method": {"name": "r²SCAN, from cells of slightly less and more volume with the shape and atoms relaxed, at 0 K", "program": "dft", "known_error": "In our tests of r²SCAN on three strongly magnetic metals, the net moment's fall with pressure was within 12% of the measured one in two of them, but three times too small in YFe₂, and in 29 crystals whose d ln m/d ln V was 1 or more, another meta-GGA found no magnetic order in half, and typically differed by a factor of two in the rest."}, "notes": ["r²SCAN can give V, Cr or Mn moments that are too large, or that the real metal lacks, and may then make it far too soft. In one test, on ten metals in which a third or more of the atoms were of those elements and had at least 1 μB, three bulk moduli were 24 to 43% below the measured ones, and the rest within 18%.", "The values leave out spin–orbit coupling.", "The remaining notes are on the crystal's structure and ground state.", "A non-collinear magnetic order, of which none was calculated, may be lower.", "r²SCAN can give a metal moments that are too large, or that the real one lacks, and can choose the wrong order.", "r²SCAN's large moments on Mn made several metals' volumes over 5% too large in our tests."], "values": {"log_moment_slope_with_log_volume": 1.17, "hydrostatic_bulk_modulus_GPa": 69.5}, "structure": {"cell": {"a": 5.13, "b": 5.159, "c": 8.857, "alpha": 73.39, "beta": 74.04, "gamma": 60.58}, "sites": [["Sc", "1a", 0, 0, 0], ["Hf", "1a", 0.1107, 0.1426, 0.5631], ["Hf", "1a", 0.8281, 0.854, 0.426], ["Mn", "1a", 0.0496, 0.5812, 0.7425], ["Mn", "1a", 0.3483, 0.3393, 0.9972], ["Mn", "1a", 0.3872, 0.9194, 0.244], ["Mn", "1a", 0.3999, 0.4189, 0.2566], ["Mn", "1a", 0.4913, 0.4934, 0.5019], ["Mn", "1a", 0.5421, 0.0857, 0.7496], ["Mn", "1a", 0.5499, 0.6034, 0.7434], ["Mn", "1a", 0.6861, 0.6608, 0.0004], ["Mn", "1a", 0.9131, 0.4047, 0.2552]], "relaxed_in": "r²SCAN", "starting_structure": "a calculated one from the Alexandria database"}, "ground_state": {"method": "r²SCAN", "program": "dft", "energy_above_hull_meV_per_atom": 56, "magnetic_order": "antiferromagnetic"}, "notes_on_the_results": {"notes": ["With 2% less and more volume (steps of 0.02 in ln V), and the shape and atoms relaxed, in the same magnetic order, the pressure changes by +1.43 and −1.35 GPa, which is a bulk modulus of 69.5 GPa. Each 1% of volume changes a by 0.33%, b by 0.33% and c by 0.35%, and the angles too.", "The integral of the spin density's size, which is 2.80 μB per atom, changes by −2.41% when squeezed and by +2.28% when stretched, so d ln m/d ln V is 1.17.", "The remaining notes are on the crystal's structure and ground state.", "The crystal's relaxation began in space group R-3m with 12 atoms in the primitive cell, and didn't keep that symmetry."]}, "run_times": {"this_property": ["r²SCAN relaxation in a fixed cell, 9 runs (24 atoms, 264 k-points, spin-polarised): from 9.3 min (4 steps) to 16 min (7 steps) on 16 vCPUs (Intel Xeon), summing to 1.9 h."]}}